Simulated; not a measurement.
{"material": "amorphous As₆Se₆₈S₂₆", "family": "infrared chalcogenide glasses", "design": {"base": "Se", "second": "S", "second_percent": 26, "third": "As", "third_percent": 6, "fourth": null, "fourth_percent": 0}, "nominal_atomic_percent": {"As": 6.0, "S": 26.0, "Se": 68.0}, "method": "A learned potential (a NEP) cooled 6 melts of about 100 atoms (starting temperature 1200 K) at 0.7 K/ps, under 0.3 GPa, and another, PET-MAD, annealed them. r²SCAN+rVV10 then relaxed each glass's atoms and volume at 0 K. The melts were cooled under a load, which was chosen to bring six trial glasses near their measured densities. So fast a quench leaves more disorder than a real glass has, and the composition may really crystallise or unmix. VASP then calculated the cells in r²SCAN+rVV10 at one k-point, without spin. A cell counts as relaxed if no force is over 0.15 eV/Å. A learned potential proposes how the ions follow a strain or a field, and directions in which it slides are pinned. That can leave one cell's modulus a fifth too high. The moduli are Voigt's averages, an upper bound. Neighbours are counted within 0.4 Å of the sum of their covalent radii but not across four-membered rings, and their means are over the atoms. The mean bond length averages each kind of bond's median. The formation energy is from the elements' crystals and molecules, whose runs had their own cutoff and k-meshes, with no correction. The electrons' responses are plain r²SCAN's. The spectrum is of independent electrons on a finer mesh, with the empty bands raised by HSE06's shift. Tauc's line is fitted where α is 100,000 to 400,000 per cm. The index is at 1550 nm, from that spectrum alone. The index leaves out the defects' absorption, below the Tauc gap or under 0.25 eV in r²SCAN. A nearly gapless cell's index can be a fifth from the others'.", "check_against_measurements": {"summary": "Against measurements on chalcogenide films and glasses, this method's mean error, and its root-mean-square error in a change, were: density 3% low and 4% (32 cases, and 1 with no value); Young's modulus 14% low and 20% (32 cases); index 7% high and 11% (18 cases); dielectric constant κ 4% high and 24% (8 cases, and 2 with no value); Tauc gap 22% low and 29% (27 cases). Over amorphous materials of all sorts, they were 1% high and 2% for 50 bond lengths, and 1% high and 13% for 53 coordination numbers. Between like materials the Tauc gap did no better than predicting no change. There were too few cases to judge dielectric constant κ. No formation energy or thermal conductivity was compared.", "properties": {"density": {"bar": "met", "least_change_taken_as_resolved": "10%"}, "Young's modulus": {"bar": "missed, with an error in a change of 20%, against a bar of 13% and 44% for predicting no change", "least_change_taken_as_resolved": "22%"}, "refractive index": {"bar": "missed, with an error in a change of 11%, against a bar of 3.5% and 22% for predicting no change", "least_change_taken_as_resolved": "13%"}, "mean bond length": {"bar": "missed, with an error in a change of 2.7% among films, against a bar of 2% and 22% for predicting no change", "least_change_taken_as_resolved": "4%"}, "mean coordination number": {"bar": "missed, with an error in a change of 13% (15% among films), against a bar of 10% and 69% for predicting no change", "least_change_taken_as_resolved": "17%"}}, "failed": {"Tauc gap, between like materials": "an error in a change of 29%, against a bar of 9% and 24% for predicting no change"}}, "remarks": ["Tauc's line is fitted to the cells' mean r²SCAN spectrum of independent electrons, raised by that much, where α is 100,000 to 400,000 cm⁻¹."], "density_g_per_cm3": {"mean": 3.686, "standard_error": 0.022, "cells": 6}, "youngs_modulus_gpa": {"mean": 10.625, "standard_error": 0.756, "cells": 5}, "refractive_index": {"mean": 2.507, "standard_error": 0.022, "cells": 4}, "static_dielectric_constant": {"mean": 7.055, "standard_error": 0.057, "cells": 2}, "tauc_gap_ev": {"mean": 1.595, "standard_error": 0.035, "cells": 4}, "mean_coordination": {"mean": 2.053, "standard_error": 0.004, "cells": 6}, "mean_bond_length_angstrom": {"mean": 2.294, "standard_error": 0.001, "cells": 6}, "formation_energy_ev_per_atom": {"mean": 0.085, "standard_error": 0.001, "cells": 6}, "reuss_lower_bound_on_youngs_modulus_gpa": 8.31, "neighbours": {"As": {"S": {"number": 0.833, "median_distance_angstrom": 2.292}, "Se": {"number": 2.167, "median_distance_angstrom": 2.427}}, "S": {"As": {"number": 0.192, "median_distance_angstrom": 2.292}, "S": {"number": 0.628, "median_distance_angstrom": 2.043}, "Se": {"number": 1.173, "median_distance_angstrom": 2.21}}, "Se": {"As": {"number": 0.191, "median_distance_angstrom": 2.427}, "S": {"number": 0.449, "median_distance_angstrom": 2.21}, "Se": {"number": 1.353, "median_distance_angstrom": 2.357}}}, "spectrum": {"note": "Near and below the gap it includes the defect states that so fast a quench leaves.", "photon_energy_ev": [0.6, 1.1, 1.6, 2.1, 2.6, 3.1, 3.6, 4.1, 4.6], "epsilon_2": [0.0, 0.366, 0.45, 0.872, 3.666, 5.525, 6.647, 7.161, 7.084]}, "notes_on_the_results": {"remarks": ["Cell 1 gave no response to a field. Its gap in r²SCAN is under 0.25 eV, which is too narrow for a finite field.", "Cell 3 gave no response to a field. The electrons didn't reach self-consistency.", "Cell 6 gave no elastic constants. The learned potential, which proposes the ions' moves, kept sliding into other minima.", "HSE06's highest filled and lowest empty levels at Γ, which may be a defect's, lie 0.34, 1.78, 0.94, 1.97 eV apart in the cells. It puts the six levels on each side of the gap 0.60 eV further apart, on average, than r²SCAN does.", "The cells' own indices are 2.567, 2.487, 2.466, 2.507, and those cells' mean density is 3.703 g/cm³."]}, "run_times": ["melt and quench on a learned NEP in LAMMPS, and an anneal on PET-MAD-S 1.6, 6 runs (100 atoms): 668 to 1,031 s each on 4 vCPUs (AMD EPYC, Intel Xeon).", "r²SCAN+rVV10 relaxation in VASP, 6 runs (100 atoms): 911 to 3,274 s each on 16 vCPUs (AMD EPYC, Intel Xeon).", "r²SCAN response to a field in VASP, with no result, 2 runs: 160 to 6,026 s each on 16 vCPUs (AMD EPYC).", "r²SCAN+rVV10 elastic constants in VASP, 5 runs (100 atoms): 1,025 to 2,271 s each on 16 vCPUs (AMD EPYC, Intel Xeon).", "HSE06 levels in VASP, 4 runs (100 atoms): 194 to 1,379 s each on 16 vCPUs (AMD EPYC, Intel Xeon).", "r²SCAN optical spectrum in VASP, 4 runs (100 atoms): 818 to 1,183 s each on 16 vCPUs (AMD EPYC).", "r²SCAN response to a field in VASP, 2 runs (100 atoms): 1,412 to 2,780 s each on 16 vCPUs (AMD EPYC, Intel Xeon).", "r²SCAN+rVV10 force constants in VASP, 2 runs (100 atoms): 685 to 1,378 s each on 16 vCPUs (Intel Xeon).", "r²SCAN+rVV10 elastic constants in VASP, with no result: 411 s on 16 vCPUs (AMD EPYC)."]}